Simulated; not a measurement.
{"formula": "SrMg2Zn9", "space_group": "R-3m", "property": "electric field gradients and quadrupole couplings", "method": {"name": "r²SCAN", "program": "dft", "known_error": "In our tests on 74 crystals, 83 quadrupole couplings of various elements lay typically 10% from the measured ones, and within 25% four times in five, though small ones can be far off."}, "notes": ["The gradients are for atoms at rest. Vzz is the tensor's principal value of largest size. A coupling is the size of eQVzz/h, for the isotope's tabulated quadrupole moment Q (Stone, IAEA, INDC(NDS)-0833, 2021). A site's number counts its element's sites in the structure's order."], "caution": "Some of these results are doubtful; see the notes after them.", "structure": {"cell": {"a": 5.303, "c": 25.165}, "sites": [["Sr", "3a", 0, 0, 0], ["Mg", "6c", 0, 0, 0.143], ["Zn", "3b", 0, 0, 0.5], ["Zn", "6c", 0, 0, 0.3337], ["Zn", "18h", 0.1641, 0.8359, 0.2476]], "relaxed_in": "r²SCAN", "starting_structure": "a calculated one from the Alexandria database"}, "values": {"sites": {"Sr": {"Vzz_1e21_V_per_m2": 2.17, "asymmetry": 0.0, "isotope": "87Sr", "quadrupole_coupling_size_MHz": 16.0, "highest_NQR_line_MHz": 2.67}, "Mg": {"Vzz_1e21_V_per_m2": 0.01}, "Zn1": {"Vzz_1e21_V_per_m2": -3.88, "asymmetry": 0.0, "Vzz_axis": "along c", "isotope": "67Zn", "quadrupole_coupling_size_MHz": 11.5, "highest_NQR_line_MHz": 3.44}, "Zn2": {"Vzz_1e21_V_per_m2": -2.51, "asymmetry": 0.0, "Vzz_axis": "along c", "isotope": "67Zn", "quadrupole_coupling_size_MHz": 7.39, "highest_NQR_line_MHz": 2.22}, "Zn3": {"Vzz_1e21_V_per_m2": -0.8, "asymmetry": 0.07, "Vzz_axis": "towards a neighbouring Zn", "isotope": "67Zn", "quadrupole_coupling_size_MHz": 2.36, "highest_NQR_line_MHz": 0.708}}}, "ground_state": {"method": "r²SCAN", "program": "dft", "energy_above_hull_meV_per_atom": 15, "magnetic_order": "none"}, "notes_on_the_results": {"notes": ["At Zn2, a coarser mesh of k-points changes the gradient by 5%.", "At Zn3, a coarser mesh of k-points changes the gradient by 25%.", "At Sr and Mg, a coarser mesh of k-points may change the gradient by up to a quarter, or by 0.04 × 10²¹ V/m² where it is small.", "At Mg the asymmetry comes out as 0.00, and 25Mg's coupling and highest NQR line as 0.032 and 0.01 MHz. Only Vzz is given as a value, and it shows only that the gradient is near zero, since in a metal so small a one may be mostly the k-mesh's noise."]}, "run_times": {"this_property": ["r²SCAN single point with electric field gradients (12 atoms, 864 k-points): 13 s on 16 vCPUs (AMD EPYC).", "r²SCAN single point with electric field gradients (12 atoms, 500 k-points): 22 s on 4 vCPUs (AMD EPYC).", "Together these used 4.9 vCPU-minutes."]}}